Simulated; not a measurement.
{"reaction": "Pb(OEt)2 → Pb(OEt) + OEt", "what": "Loss of OEt from diethoxolead as a radical, in the gas", "ligands": {"OEt": "ethoxo"}, "about": "Each species is calculated as one uncharged molecule in vacuum, in its lowest form found, whatever its form in a real solid, liquid or vapour. Molecules are chosen to fill series, and some have never been made.", "series": ["Loss of OEt from M(OEt)2 as a radical, in the gas", "Loss of X from PbX2 as a radical, in the gas"], "method": {"program": "The DFT code, in Gaussian basis sets, with all electrons and scalar relativity (X2C).", "structures": "Shapes, conformers and spins were searched with the learned potential OrbMol-v2. The lowest few of each spin were then relaxed in PBE0-D3(BJ), which also gave the harmonic vibrations. That used x2c-TZVPPall on C and H, and the energies' basis on other atoms.", "energies": "Single points on those structures, each with a search for lower electronic states, in x2c-TZVPPall (quadruple zeta from K on) with added diffuse functions, and with no counterpoise correction. Open shells are unrestricted, and so is a singlet where that lowers it. Each species has the spin that is lowest in ωB97M-V, which is the main method. ωB97M(2) is a double hybrid.", "CCSD(T)": "On restricted Hartree–Fock orbitals, in x2c-TZVPPall, plus MP2's change on going to x2c-QZVPPall with added diffuse functions. Hf to Hg instead have cc-pwCVTZ-PP and cc-pwCVQZ-PP, with core potentials. The valence is correlated, with any shells just under it, and the rest is frozen. It isn't extrapolated to a complete basis.", "thermal_terms": "An ideal gas at 1 bar, of rigid rotors with PBE0-D3(BJ)'s unscaled harmonic vibrations. The entropy of modes under about 100 cm⁻¹ is damped by Grimme's formula. Only one conformer counts, so entropies and free energies of floppy molecules are rough. All the methods share these terms, and the spin–orbit shift.", "charges_and_bond_orders": "Intrinsic charges and spin populations come from the DFT code's own form of intrinsic atomic orbitals, and bond orders are Wiberg–Mayer indices in similar orbitals.", "spin_orbit_coupling": "Its shift is that of self-consistent two-component PBE0, in a triple-zeta basis with spin–orbit core potentials on heavy atoms. A light degenerate radical has its first-order lowering instead, and a free F, Cl or Br atom has its hydride's shift plus that lowering (an atom's from the DFT code's built-in PBE atom)."}, "check_against_measurements": "This reaction counts as unchecked, as the check had too few cases like it. On 36 measured main-group bond enthalpies (nearly all to H, halogens or alkyls, and none of them to Ga or In), ωB97M-V is off by a mean of 10 kJ/mol (3.1%), and passes the marks that were set beforehand.", "check_of_the_search": "Of 139 random reactions that were searched again, with 2.5 times the effort and other random starts, 0 of 263 species and 2 of 32 saddles came out over 4 kJ/mol lower. The largest fall in a barrier was 41 kJ/mol (13%). The reaction enthalpies moved by a mean of 0.1 kJ/mol (0.04%). That leaves out 1 whose repeat hadn't ended.", "products_less_reactants": {"enthalpy_at_298_K_kJ_per_mol": {"ωB97M-V": 266.0, "PBE0-D3(BJ)": 255.9, "r²SCAN-D4": 258.6, "ωB97M(2)": 278.6, "CCSD(T)": 280.4}, "agreement": "The 5 values agree on its sign. They span 24 kJ/mol, or 9% of ωB97M-V's.", "its_parts_kJ_per_mol": {"ωB97M-V electronic energy": 318.0, "spin–orbit shift": -38.9, "PBE0-D3(BJ) zero-point energy": -14.2, "heating to 298 K": 1.2}, "PBE0-D3(BJ)_entropy_at_298_K_J_per_mol_K": 186, "ωB97M-V_Gibbs_energy_at_1_bar_kJ_per_mol": {"298 K": 210, "500 K": 170, "700 K": 130}, "D3(BJ)_dispersion's_part_of_PBE0's_value_kJ_per_mol": 9.8}, "the_broken_bond_in_PBE0-D3(BJ)": {"ligand": "OEt", "distances_Å": {"Pb–O": 2.091}, "bond_order": 0.79, "relaxed_force_constant_N_per_m": 240, "ligand's_intrinsic_charge_e": -0.5, "ligand's_Bader_charge_e": -0.63, "electronic_energy_to_part_the_unrelaxed_fragments_kJ_per_mol": 315, "their_relaxation_afterwards_kJ_per_mol": {"the rest": -1, "the ligand": -7}}, "ceilings_on_the_rate": {"method": "A rough ceiling, as no path was searched: the equilibrium constant, times the rate at which the two products would rejoin if every collision of hard spheres 5 Å across did so, and at most kT/h. A barrier to rejoining, a change of spin or the need to line up makes the real rate lower, perhaps by powers of ten. It's the forward rate alone, in the high-pressure limit, so a small molecule at a reactor's pressure can be far slower, and a surface far faster. The rates aren't checked against measurements, and an error of 10 kJ/mol changes one 8-fold at 300 °C. The methods share their entropies, whose error can be tenfold too, and isn't in the spread.", "200 °C": {"log10_of_the_rate_per_s": {"ωB97M-V": -9.6, "PBE0-D3(BJ)": -8.5, "r²SCAN-D4": -8.8, "ωB97M(2)": -11.0, "CCSD(T)": -11.2}, "spread_across_methods_in_powers_of_ten": 2.7, "in_ωB97M-V": {"set_by": "the products' parting", "ΔH_kJ_per_mol": 265, "log10_of_the_prefactor_of_exp(−ΔH/RT)_per_s": 19.6}}, "300 °C": {"log10_of_the_rate_per_s": {"ωB97M-V": -4.4, "PBE0-D3(BJ)": -3.5, "r²SCAN-D4": -3.7, "ωB97M(2)": -5.6, "CCSD(T)": -5.7}, "spread_across_methods_in_powers_of_ten": 2.2, "in_ωB97M-V": {"set_by": "the products' parting", "ΔH_kJ_per_mol": 264, "log10_of_the_prefactor_of_exp(−ΔH/RT)_per_s": 19.6}}, "400 °C": {"log10_of_the_rate_per_s": {"ωB97M-V": -0.8, "PBE0-D3(BJ)": 0.0, "r²SCAN-D4": -0.2, "ωB97M(2)": -1.8, "CCSD(T)": -1.9}, "spread_across_methods_in_powers_of_ten": 1.9, "in_ωB97M-V": {"set_by": "the products' parting", "ΔH_kJ_per_mol": 263, "log10_of_the_prefactor_of_exp(−ΔH/RT)_per_s": 19.6}}}, "species": [{"species": "Pb(OEt)2", "name": "diethoxolead", "formula": "C4H10O2Pb", "spin": "singlet", "spins_tried": ["singlet", "triplet"], "starts_relaxed": {"by the learned potential": 38, "by DFT, until clearly higher": 6}, "in_PBE0-D3(BJ)": {"bonds_to_the_centre": [{"ligand": "OEt", "count": 1, "distances_Å": {"Pb–O": 2.068}, "bond_order": 0.86, "relaxed_force_constant_N_per_m": 257, "ligand's_intrinsic_charge_e": -0.47}, {"ligand": "OEt", "count": 1, "distances_Å": {"Pb–O": 2.091}, "bond_order": 0.79, "relaxed_force_constant_N_per_m": 240, "ligand's_intrinsic_charge_e": -0.5}], "angles_degrees": {"O–Pb–O": [93]}, "centre's_charge_e": {"intrinsic": 0.96, "Bader": 1.24}, "dipole_moment_D": 2.67, "highest_filled_level_eV": -7.14, "orbital_gap_eV": 5.08, "zero_point_energy_kJ_per_mol": 364.4, "entropy_at_298_K_J_per_mol_K": 437, "strongest_harmonic_infrared_bands_[cm⁻¹,km/mol]": [[1093, 145], [1128, 165], [1140, 149], [2931, 94], [3005, 139]], "atoms_Å": "Pb 0.000 0.000 0.000; C 2.910 -0.750 -2.301; C 1.515 -0.302 -2.685; O 0.539 -0.826 -1.818; H 2.965 -1.840 -2.263; H 3.180 -0.348 -1.322; H 3.646 -0.392 -3.026; H 1.278 -0.655 -3.696; H 1.483 0.794 -2.704; C 2.797 2.564 1.427; C 1.435 2.621 0.766; O 1.302 1.623 -0.207; H 3.583 2.642 0.675; H 2.919 3.379 2.145; H 2.930 1.617 1.957; H 1.303 3.600 0.287; H 0.654 2.555 1.543"}}, {"species": "Pb(OEt)", "name": "ethoxolead", "formula": "C2H5OPb", "spin": "doublet", "⟨S²⟩_in_ωB97M-V": 0.753, "spins_tried": ["doublet", "quartet"], "starts_relaxed": {"by the learned potential": 50, "by DFT, until clearly higher": 4}, "in_PBE0-D3(BJ)": {"bonds_to_the_centre": [{"ligand": "OEt", "count": 1, "distances_Å": {"Pb–O": 2.08}, "bond_order": 0.9, "relaxed_force_constant_N_per_m": 251, "ligand's_intrinsic_charge_e": -0.46}], "centre's_charge_e": {"intrinsic": 0.47, "Bader": 0.62}, "centre's_intrinsic_spin_population": 1.0, "dipole_moment_D": 1.74, "highest_filled_level_eV": -4.51, "orbital_gap_eV": 1.99, "zero_point_energy_kJ_per_mol": 181.0, "entropy_at_298_K_J_per_mol_K": 345, "strongest_harmonic_infrared_bands_[cm⁻¹,km/mol]": [[516, 69], [1089, 59], [1132, 161], [2964, 71], [3113, 42]], "atoms_Å": "Pb 0.000 0.000 0.000; C -2.203 -2.460 2.263; C -1.937 -0.969 2.231; O -1.799 -0.505 0.914; H -3.085 -2.700 1.667; H -1.353 -3.010 1.851; H -2.369 -2.804 3.287; H -2.777 -0.437 2.696; H -1.046 -0.743 2.837"}}, {"species": "OEt", "name": "ethoxyl radical", "formula": "C2H5O", "smiles": "CC[O]", "spin": "doublet", "⟨S²⟩_in_ωB97M-V": 0.754}], "run_times": ["search over shapes, conformers and spins, with the learned potential OrbMol-v2, 3 runs (8 to 17 atoms): 22 to 104 s each on 4 vCPUs (AMD EPYC).", "PBE0-D3(BJ) relaxations and vibrations, in the DFT code (17 atoms): 886 s on 8 vCPUs (AMD EPYC).", "single points in four functionals, with PBE0's charges and bond orders, in the DFT code (17 atoms): 172 s on 8 vCPUs (AMD EPYC).", "PBE0-D3(BJ) relaxations and vibrations, in the DFT code, 2 runs (8 to 9 atoms): 45 to 724 s each on 4 vCPUs (AMD EPYC).", "single points in four functionals, with PBE0's charges and bond orders, in the DFT code, 2 runs (8 to 9 atoms): 31 to 203 s each on 4 vCPUs (AMD EPYC).", "PBE0 single points without and with spin–orbit coupling, in the DFT code (17 atoms): 14 s on 8 vCPUs (AMD EPYC).", "CCSD(T) in a triple-zeta basis, and MP2 in a quadruple-zeta one, in the DFT code, 2 runs (9 to 17 atoms): 166 to 337 s each on 16 vCPUs (AMD EPYC).", "PBE0 single points without and with spin–orbit coupling, in the DFT code, 2 runs (8 to 9 atoms): 19 to 52 s each on 4 vCPUs (AMD EPYC).", "CCSD(T) in a triple-zeta basis, and MP2 in a quadruple-zeta one, in the DFT code (8 atoms): 27 s on 8 vCPUs (AMD EPYC).", "PBE0-D3(BJ) single points of the two unrelaxed fragments, in the DFT code (9 atoms): 25 s on 4 vCPUs (AMD EPYC)."]}